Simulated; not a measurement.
{"material": "amorphous Sn₂₉In₂₈Al₂₅Ga₁₈ oxide", "nominal_atomic_percent": {"Al": 9.45, "Ga": 6.81, "In": 10.59, "O": 62.19, "Sn": 10.96}, "how_its_cells_were_made": "The learned potential PET-MAD-S 1.6 cooled 6 melts of about 100 atoms (starting temperature 3500 to 3700 K) at 77 to 82 K/ps, with its pressure corrected to DFT's, to 45% of their starting temperature, and then to 300 K in a few ps. VASP, in r²SCAN+rVV10 without spin, then relaxed each glass's atoms and volume at 0 K. Springs kept the hot anions from pairing. So fast a quench leaves more disorder than a real glass has, and the composition may really crystallise or unmix.", "cell": "Number 4 of 6. One cell's values scatter about the glass's.", "atoms_in_the_cell": {"Al": 9, "Ga": 6, "In": 11, "O": 61, "Sn": 11}, "structure": {"method": "A learned potential's quench, last relaxed in r²SCAN+rVV10 by our DFT code.", "cubic_cell_side_angstrom": 10.651, "positions_angstrom": {"Al": [[5.56, 2.47, 7.21], [5.36, 1.49, 1.42], [2.3, 2.39, 1.54], [7.55, 1.34, 4.28], [1.26, 2.84, 3.94], [10.16, 1.01, 2.01], [7.44, 8.43, 8.7], [8.14, 3.55, 7.76], [10.57, 0.33, 5.23]], "Ga": [[9.12, 6.49, 2.03], [1.09, 5.02, 0.65], [2.55, 0.32, 10.15], [2.39, 7.46, 9.66], [4.27, 9.22, 8.02], [4.92, 9.22, 0.5]], "In": [[9.5, 5.99, 9.62], [7.66, 4.8, 4.59], [10.39, 8.87, 3.22], [8.45, 3.42, 1.67], [1.13, 6.17, 4.15], [5.69, 6.11, 8.45], [5.95, 6.25, 1.33], [8.5, 0.47, 7.55], [0.55, 8.48, 6.9], [7.81, 8.64, 5.1], [2.77, 3.63, 9.14]], "O": [[5.65, 8.24, 8.69], [8.35, 0.74, 2.64], [1.56, 9.2, 10.2], [2.1, 1.53, 8.6], [3.68, 1.42, 0.94], [4.57, 6.61, 2.78], [1.24, 1.22, 0.43], [9.9, 4.95, 1.14], [7.7, 9.27, 7.17], [3.92, 2.75, 6.41], [5.61, 5.17, 10.32], [1.72, 6.1, 2.07], [2.54, 3.86, 0.59], [9.88, 6.75, 3.66], [6.98, 6.73, 5.01], [4.06, 9.44, 2.26], [5.5, 1.46, 3.16], [6.3, 2.13, 5.56], [9.97, 9.96, 1.28], [0.98, 2.01, 5.52], [4.05, 10.03, 9.73], [0.96, 6.39, 10.02], [9.35, 1.9, 0.57], [7.6, 5.42, 2.3], [8.28, 4.06, 9.51], [8.93, 1.01, 5.54], [9.89, 9.16, 5.32], [1.71, 8.27, 3.62], [3.02, 5.75, 4.93], [1.18, 10.38, 6.41], [3.43, 0.82, 4.68], [9.36, 7.49, 0.51], [6.4, 8.18, 0.9], [7.71, 6.69, 8.77], [1.82, 4.17, 7.22], [0.86, 6.55, 6.31], [5.53, 4.51, 4.34], [0.6, 2.5, 2.38], [10.01, 7.99, 8.49], [2.69, 8.09, 7.86], [6.11, 0.04, 0.84], [9.73, 2.55, 7.76], [6.39, 4.16, 7.64], [8.11, 9.54, 9.95], [6.45, 2.81, 0.97], [4.55, 8.43, 5.02], [3.7, 7.61, 0.34], [6.7, 10.29, 4.48], [0.4, 4.25, 4.53], [4.7, 2.64, 8.91], [8.27, 8.51, 2.9], [0.54, 3.91, 9.61], [0.26, 0.26, 3.51], [3.34, 5.71, 8.85], [10.14, 0.22, 8.89], [4.7, 6.29, 6.71], [4.37, 0.07, 7.07], [8.85, 4.49, 6.4], [7.15, 1.95, 8.16], [2.9, 3.0, 3.28], [8.16, 3.03, 3.7]], "Sn": [[2.72, 6.01, 6.93], [4.75, 10.13, 4.08], [10.6, 2.04, 9.64], [4.95, 6.46, 4.75], [6.34, 3.4, 9.75], [2.69, 1.06, 6.62], [2.98, 7.67, 2.22], [4.58, 2.73, 4.46], [10.19, 9.16, 10.09], [7.79, 9.74, 1.4], [0.09, 3.73, 6.43]]}}, "density": {"method": "The volume that VASP's r²SCAN+rVV10 gave after the learned potential's quench.", "known_error": "It was 4% from the measured density (root mean square) in 45 oxide glasses and dense films.", "g_per_cm3": 5.78}, "thermal_conductivity": {"method": "Calculated by the harmonic theory of Allen and Feldman, in r²SCAN+rVV10 without spin, by our plane-wave PAW DFT code. That relaxed the cell's atoms again at its volume, to 0.003 eV/Å, and found its force constants by perturbation theory, at 500 eV and Γ. They were interpolated to 4×4×4 wavevectors, with the long-ranged forces of the Born charges. A mode's diffusivity sums its couplings to the others by the heat flux, and we gave that sum's delta function a Gaussian's standard deviation of 1.2 meV, which is four spacings of the lower half of the modes. The modes have Bose–Einstein statistics, and the structure is frozen at every temperature. Anharmonicity, the long free paths of sound waves, any electrons' heat and a film's interfaces are left out.", "known_error": "It usually reads low, and it failed its check on films. For about 55 bulk oxide glasses at room temperature, it gave a median 0.8 of the measured value, and 0.65 to 1.1 for eight in ten. About a quarter of those were measured as diffusivities, which we multiplied by our own heat capacities. For 19 oxide and nitride films the median was 0.8 too, but that range was 0.5 to 1.6, and it predicted the changes between one laboratory's films no better than assuming none. In–Zn and In–Ga–Zn oxides read 0.45 to 0.75, and no oxide of Hf or Zr could be checked. Other temperatures are nearly unchecked, and the cold values can be much lower still, as Si₃N₄'s was at 100 K.", "at_300_k_w_per_m_k": 0.779, "along_x_y_and_z_at_300_k_w_per_m_k": [0.829, 0.749, 0.759], "by_temperature_w_per_m_k": {"100 K": 0.406, "150 K": 0.549, "200 K": 0.651, "250 K": 0.726, "300 K": 0.779, "400 K": 0.846, "500 K": 0.884, "600 K": 0.907}}, "dielectric_response": {"method": "Perturbation theory in r²SCAN+rVV10 by our DFT code, on a shifted 2×2×2 mesh, with the ions' part from the harmonic modes at Γ. One soft mode can dominate that part in a cell.", "known_error": "These weren't themselves checked against measurements. In 356 oxide cells both constants were a median 2% above those of a method in VASP, whose static constant erred by about 25% against measured oxides. That one was 1.6 to 1.8 times too high for five of nine films with much La or Zr, and only 0.4 to 0.6 of the four highest measured constants, those of Nb₂O₅, SrTa₂O₆, LaLuO₃ and a bismuth borate.", "electronic_dielectric_constant": 3.85, "static_dielectric_constant": 12.8, "mean_born_charges_e": {"Al": 2.89, "Ga": 2.99, "In": 3.29, "O": -2.02, "Sn": 3.92}}, "run_times": ["r²SCAN+rVV10 relaxation, perturbation theory with a field and Allen–Feldman sums in our DFT code (98 atoms): 543 s on 16 vCPUs (AMD EPYC)."]}